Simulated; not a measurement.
{"formula": "Ba2NiIrIn4", "space_group": "Amm2", "property": "surface energy and work function", "of": {"face": "(1 0 0)", "terminations": ["In, with BaNi at 1.50 Å beneath it as cut", "In, with BaIr at 1.57 Å beneath it as cut"]}, "method": {"name": "r²SCAN on a slab", "program": "dft", "known_error": "In our r²SCAN tests, work functions were 0.2 eV too low on average and up to 0.7 (37 faces of 16 crystals), and five elements' mean surface energies within 21% of measurement; compounds' are untested."}, "notes": ["The slab has no spin, so any moment that Ni would take up at the face is left out.", "The surface stress is rough: in our test on one face of a metal, it went from 0.8 to 1.9 N/m with the mesh and the thickness.", "The cut breaks 15.2 Ba–In (3.60 to 3.63 Å), 7.6 In–In (3.04 Å), 3.8 Ir–In (2.79 Å) and 3.8 Ni–In (2.71 Å) bonds per nm², for the two new faces together.", "The slab's two sides differ, so its energy and stress are their means, and any pair of numbers is in the order of the terminations.", "The slab is bare and stoichiometric. A learned potential (PET-OMat) chose its cut and starting positions, from which r²SCAN relaxed it, with its middle held. A reconstruction may have been missed, and no other thickness was tried.", "The values leave out spin–orbit coupling."], "structure": {"cell": {"a": 7.938, "b": 4.471, "c": 11.756}, "sites": [["Ba", "2a", 0, 0, 0], ["Ba", "2b", 0.5, 0, 0.0937], ["Ni", "2a", 0, 0, 0.2659], ["Ir", "2b", 0.5, 0, 0.826], ["In", "4c", 0.1887, 0, 0.7152], ["In", "4c", 0.3019, 0, 0.3734]], "relaxed_in": "r²SCAN", "starting_structure": "a calculated one from the Open Quantum Materials Database", "slab": {"atoms": 16, "thickness_A": 15.9, "surface_cell": {"a": 4.47, "b": 6.29, "gamma": 69.2}}}, "values": {"mean_surface_energy_J_per_m2": 0.82, "work_function_eV": [3.82, 3.56], "mean_tensile_surface_stress_averaged_over_directions_N_per_m": 0.6, "outer_atoms_move_out_from_slab_middle_A": [{"In": -0.11}, {"In": -0.16}]}, "ground_state": {"method": "r²SCAN", "program": "dft", "energy_above_hull_meV_per_atom": 52, "magnetic_order": "none"}, "notes_on_the_results": {"notes": ["Another cut of this face gives 0.86 J/m², as the mean of its two sides."]}, "run_times": {"this_property": ["The learned potential PET-OMat, first guess at the structure, which DFT may not use (8 atoms): 10 s on 4 vCPUs (AMD EPYC).", "The learned potential PET-OMat, screening and relaxations of candidate slabs, 3 runs (at most 112 atoms): from 24 s (1 face) to 3.1 min (13 faces) on 16 vCPUs, summing to 4.1 min.", "r²SCAN relaxation in a fixed cell, 5 runs (cell with vacuum): from 57 s (24 atoms, 45 k-points, 6 steps) to 3.1 min (40 atoms, 20 k-points, 7 steps) on 16 vCPUs, summing to 8.8 min.", "r²SCAN single point, 10 runs: from 32 s (8 atoms, 1,092 k-points) to 3.1 min (48 atoms, 49 k-points, cell with vacuum) on 16 vCPUs, summing to 12 min.", "Together these used 6.7 vCPU-hours.", "These runs were for 5 cuts of its faces together."]}}